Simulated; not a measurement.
{"formula": "Nd3Au3Sb4", "space_group": "I-43d", "property": "refractive index and optical absorption", "method": {"name": "r²SCAN+rVV10 by independent particles, moved to HSE06's gap, without excitons, local fields, phonons or spin–orbit coupling", "program": "our DFT code"}, "notes": ["If p, d or f levels of Au and Sb form a band edge, spin–orbit coupling mixes them, which can brighten a weak or forbidden transition, though not one that parity forbids. The 4f electrons of Nd are held in the core, so every transition from or to them is missing, and the real crystal can absorb light below these onsets.", "The onsets share the error of HSE06's gap. In our tests on six semiconductors with 4f electrons in the core, HSE06's gap was narrower than the measured one, mostly an edge of absorption, by 0.35 eV on average and by up to 0.6.", "The remaining notes are on the crystal's structure and ground state.", "Nd is calculated as trivalent, with its 4f electrons held in the core, so their moment and levels are left out. Its PAW file is pslibrary's, regenerated with an added f projector that was set by agreement with VASP.", "Without spin–orbit coupling, a narrow gap in r²SCAN+rVV10 of a compound of Sb, Te, Hg or Tl can be too wide as well as too narrow.", "With spin–orbit coupling a gap in r²SCAN+rVV10 is usually too narrow, so it needn't be nearer the real one than the gap without.", "The ground state's values with spin–orbit coupling are our DFT code's without it, plus the changes that VASP finds in r²SCAN, since our DFT code can't add it with our PAW files that hold 4f electrons in the core."], "caution": "Some of these results are doubtful; see the notes after them.", "structure": {"cell": {"a": 10.028}, "sites": [["Nd", "12a", 0.375, 0, 0.25], ["Au", "12b", 0.875, 0, 0.25], ["Sb", "16c", 0.0857, 0.0857, 0.0857]], "relaxed_in": "r²SCAN+rVV10", "starting_structure": "a calculated one from the Open Quantum Materials Database"}, "values": {"refractive_index_at_long_wavelengths": 4.62, "electronic_permittivity": 21.4, "refractive_index_at_589_nm": 4.72, "abbe_number": null, "onset_of_direct_absorption_at_1_per_μm_eV": 1.18, "onset_above_band_gap_eV": 0.3, "onset_of_direct_absorption_at_10_per_μm_eV": 1.57, "direct_absorption_at_589_nm_per_μm": 76, "efficiency_of_an_ideal_solar_cell_0.5_μm_thick_by_direct_absorption_percent": 22.3}, "ground_state": {"method": "r²SCAN+rVV10", "program": "our DFT code", "energy_above_hull_meV_per_atom": 0, "magnetic_order_without_4f_moments": "none"}, "notes_on_the_results": {"notes": ["Every transition is moved up by 0.19 eV, which makes the least direct gap 1.06 eV, as in HSE06. The band gap in HSE06 is 0.88 eV, and without phonons nothing is absorbed between the two.", "The transition across r²SCAN+rVV10's least direct gap, at Γ, is weak: its Kane energy 2|p|²/m is 0.09 eV, as a mean over polarisations. Several states lie at each end, and the Kane energy is summed over those at one end. The first transition at that point whose mean Kane energy is 1 eV or more lies 0.43 eV higher.", "Up to 8 eV, the mean ε₂, smoothed by 0.1 eV, has peaks of 36 at 2.0 eV and 5.7 at 6.6 eV.", "Light of 589 nm lies above the direct gap, so the index there is the real part of a complex one, which we haven't tested and which can change fast with the wavelength. The index doesn't rise from 656 nm to 486, where it is 6.07 and 4.44, so it has no Abbe number.", "Sunlight (AM1.5G) offers 52.1 mA/cm² above the band gap of 0.88 eV, of which a film 500 nm thick on a mirror, with no reflection at its front, absorbs 41.3 by direct transitions. With only the radiative loss of a perfect absorber with that gap, a film's efficiency would be 22.3%.", "Spin–orbit coupling, which is left out, narrows the least direct gap by an estimated 0.12 eV, and may move the onsets by as much.", "The remaining notes are on the crystal's structure and ground state.", "The ground state's band edges weren't searched for again with spin–orbit coupling, so its gap with that may be too wide."], "on_the_method": {"known_error": "We have no test with 4f electrons held in the core, and in our tests on 54 other crystals with direct gaps over 1.2 eV, it missed the refractive index measured below the gap by 3% on average."}}, "run_times": {"this_property": ["Our DFT code, HSE06 single point with band energies (20 atoms, 3×3×3 k-mesh, bands at 3 k-points): 3.4 min on 16 vCPUs (AMD EPYC).", "Our DFT code, r²SCAN+rVV10 single point with independent-particle optics, 2 runs (20 atoms, 4×4×4 k-mesh): 69 s (1 k-point for the optics, 60 empty bands) and 9.8 min (122 empty bands, k·p interpolation between the k-points) on 4 vCPUs (AMD EPYC).", "Together these used 98 vCPU-minutes."]}}